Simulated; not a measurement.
{"formula": "Sr8Rh2N", "space_group": "C2/m", "property": "Bader charges", "method": {"name": "r²SCAN+rVV10, with Bader's analysis of the density", "program": "our DFT code", "known_error": "In our tests on over 100 crystals, our DFT code's and VASP's mean charges of an element differed by 0.01 e in the median, and by about 0.3 e at most, in perchlorates, where our DFT code's match a calculation with all the electrons."}, "notes": ["Sites are numbered by element in the order of the structure's list, and are given only where an element's atoms differ by 0.05 e or more.", "A Bader charge is not an oxidation state: in a salt it's usually smaller, and in an alloy it also counts how the atoms share the space.", "Our own script averages the atoms' charges, and gives any maximum of the density on a bond between two like atoms of a non-metal or metalloid to those atoms.", "Electrons between the atoms, as in an electride, count as an atom's unless the density has a maximum there."], "values": {"mean_charges_e": {"Sr": 0.86, "Rh": -2.44, "N": -2.02}, "charges_of_unlike_sites_e": {"Sr1": 0.97, "Sr2": 0.48, "Sr3": 0.86, "Sr4": 1.14}, "mean_basin_volumes_Å3": {"Sr": 33.9, "Rh": 51.0, "N": 23.5}}, "structure": {"cell": {"a": 23.362, "b": 4.01, "c": 8.474, "beta": 91.41}, "sites": [["Sr", "4i", 0.1112, 0, 0.9974], ["Sr", "4i", 0.1178, 0, 0.4894], ["Sr", "4i", 0.246, 0, 0.244], ["Sr", "4i", 0.4907, 0, 0.7955], ["Rh", "4i", 0.3527, 0, 0.7543], ["N", "2a", 0, 0, 0]], "relaxed_in": "r²SCAN+rVV10", "starting_structure": "a calculated one from the Alexandria database"}, "ground_state": {"method": "r²SCAN+rVV10", "program": "our DFT code", "energy_above_hull_meV_per_atom": 50, "magnetic_order": "none"}, "run_times": {"this_property": ["Our DFT code, r²SCAN+rVV10 single point with Bader charges (11 atoms, 240 k-points): 21 s on 16 vCPUs (AMD EPYC)."]}}